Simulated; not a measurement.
{"formula": "Ba8Bi4Zr3O24", "space_group": "I4/mmm", "property": "spin–orbit splittings at the band edges", "method": {"name": "r²SCAN with spin–orbit coupling", "program": "dft", "known_error": "In our tests on 11 semiconductors with no atom heavier than tellurium, r²SCAN's split-off energies were typically 5% under the measured ones (in Carrier and Wei, arXiv:cond-mat/0403409), while its gaps are usually too narrow, and its spin splittings have had only one test against measurement (Sakano et al., arXiv:1205.3005)."}, "notes": ["The bands, and so the gap, were made self-consistent with spin–orbit coupling, with no atom moved.", "The crystal has an inversion, which with time reversal keeps every level twofold, so no band's spins are split.", "Coordinates of k are in the reciprocal axes of the conventional cell.", "The remaining notes are on the crystal's structure and ground state.", "The gap in r²SCAN is typically 20 to 30% too narrow, by our tests."], "values": {"r²SCAN_gap_without_the_coupling_eV": 2.22, "r²SCAN_gap_with_the_coupling_eV": 2.26, "valence_top_at": "Γ", "conduction_bottom_at": "zone-boundary point k = (0, 0, 1)", "valence_spin_splitting_meV": 0, "valence_spin_splitting_coefficient_α_eV_Å": 0, "conduction_spin_splitting_meV": 0, "conduction_spin_splitting_coefficient_α_eV_Å": 0}, "structure": {"cell": {"a": 8.45, "c": 16.993}, "sites": [["Ba", "16m", 0.2346, 0.2346, 0.3813], ["Bi", "4c", 0, 0.5, 0], ["Bi", "4e", 0, 0, 0.244], ["Zr", "2a", 0, 0, 0], ["Zr", "4d", 0, 0.5, 0.25], ["O", "4e", 0, 0, 0.123], ["O", "4e", 0, 0, 0.3628], ["O", "8g", 0, 0.5, 0.1272], ["O", "8i", 0.2457, 0, 0], ["O", "8j", 0.2363, 0.5, 0], ["O", "16n", 0, 0.2524, 0.2459]], "relaxed_in": "r²SCAN", "starting_structure": "a guess, made by putting other elements into another crystal's structure, and relaxing or resizing it with learned potentials"}, "ground_state": {"method": "r²SCAN", "program": "dft", "energy_above_hull_meV_per_atom": 0, "magnetic_order": "none"}, "notes_on_the_results": {"notes": ["Without the coupling, neither edge is a threefold level that lies clear of the other bands, so no split-off energy is given."]}, "run_times": {"this_property": ["r²SCAN+SOC single point with band energies (39 atoms, 16 k-points, with a search for the band edges over many further k-points): 69 s on 16 vCPUs (AMD EPYC)."]}}